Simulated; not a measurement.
{"formula": "SrCaTi2N4", "space_group": "P4mm", "property": "elastic stiffness", "method": {"name": "r²SCAN, from the stresses under strains of about 1% with the atoms relaxed, at 0 K", "program": "dft", "known_error": "In our tests of r²SCAN on semiconductors and insulators without moments, the bulk modulus was typically 6% from the measured one (167 crystals), and the shear modulus 4%, mostly too high (57)."}, "notes": ["The constants are the independent ones, in Voigt's notation, with x along a and y in the plane of a and b.", "The first three moduli are a polycrystal's, as Hill's means of Reuss's and Voigt's bounds, and they give the sound speeds and the Debye temperature. The hydrostatic bulk modulus is a single crystal's, in the limit of zero pressure. The minimum conductivity is Cahill's estimate of what vibrations alone would carry in the same solid fully disordered, at high temperature, and isn't the crystal's.", "An elastically stable crystal can still have unstable vibrations.", "The remaining notes are on the crystal's structure and ground state.", "The gap in r²SCAN is typically 20 to 30% too narrow, by our tests."], "caution": "Some of these results are doubtful; see the notes after them.", "structure": {"cell": {"a": 3.834, "c": 7.605}, "sites": [["Sr", "1a", 0, 0, 0], ["Ca", "1b", 0.5, 0.5, 0.3117], ["Ti", "1a", 0, 0, 0.5708], ["Ti", "1b", 0.5, 0.5, 0.7496], ["N", "1a", 0, 0, 0.3311], ["N", "1b", 0.5, 0.5, 0.9914], ["N", "2c", 0.5, 0, 0.6618]], "relaxed_in": "r²SCAN", "starting_structure": "a calculated one from the Open Quantum Materials Database"}, "values": {"bulk_modulus_GPa": 137, "shear_modulus_GPa": 44.8, "young_modulus_GPa": 121, "poisson_ratio": 0.35, "elastically_stable": true, "elastic_constants_GPa": {"C11": 187, "C12": 172, "C13": 79.4, "C33": 210, "C44": 53.1, "C66": 131}, "density_g_per_cm3": 4.15, "hydrostatic_bulk_modulus_GPa": 136, "bulk_modulus_bounds_GPa": [136, 138], "shear_modulus_bounds_GPa": [25.5, 64.2], "universal_anisotropy_index": 7.6, "bulk_over_shear_modulus": 3.06, "young_moduli_along_x_y_z_GPa": [27.8, 27.8, 174], "linear_compressibilities_along_x_y_z_per_TPa": [2.08, 2.08, 3.19], "longitudinal_sound_speed_km_per_s": 6.89, "transverse_sound_speed_km_per_s": 3.29, "mean_sound_speed_km_per_s": 3.7, "debye_temperature_K": 457, "minimum_lattice_thermal_conductivity_W_per_m_K": 1.3}, "ground_state": {"method": "r²SCAN", "program": "dft", "energy_above_hull_meV_per_atom": 10, "magnetic_order": "none"}, "notes_on_the_results": {"notes": ["The crystal is so anisotropic that its polycrystal's shear modulus, and what follows from that, is only a rough guide."]}, "run_times": {"this_property": ["r²SCAN relaxation in a fixed cell for the elastic constants, 2 runs (8 atoms, 192 k-points, 5 steps): 13 to 14 s each on 16 vCPUs (AMD EPYC).", "r²SCAN relaxation in a fixed cell for the elastic constants, 3 runs (8 atoms, 192 k-points): from 10 s (2 steps) to 31 s (5 steps) on 4 vCPUs (AMD EPYC), summing to 72 s.", "Together these used 12 vCPU-minutes."]}}